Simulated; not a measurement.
{"formula": "NiV3S6", "space_group": "P-1", "property": "electric field gradients and quadrupole couplings", "method": {"name": "r²SCAN", "program": "our DFT code", "known_error": "In our tests on 74 crystals, none a known magnet or with a U, 83 quadrupole couplings lay typically 10% from the measured ones, but small ones can be far off, and in four salts with nearly degenerate d orbitals Fe's Mössbauer splittings were mostly 1.6 to 3 times too large."}, "notes": ["The gradients are for atoms at rest. Vzz is the tensor's principal value of largest size. A coupling is the size of eQVzz/h, for the isotope's tabulated quadrupole moment Q (Stone, IAEA, INDC(NDS)-0833, 2021). A site's number counts its element's sites in the structure's order.", "The gradient at Ni is less sure than the known error says. In our repeats of gradients over 0.3 × 10²¹ V/m² that passed our other checks, our DFT code's and VASP's sizes differed by over a quarter at 17 of 48 sites of Ni and 12 of 44 of Ir, against 4% of all others.", "The gradients are those of the magnetic state, whose order, uneven filling of the orbitals or slight distortion can give a site a gradient or an asymmetry that the structure's symmetry forbids. Where it makes a site's atoms differ, the largest is given. An NQR line leaves out the hyperfine field of that order, which would split it.", "The remaining notes are on the crystal's structure and ground state.", "Without a U, r²SCAN can turn an insulating sulfide or selenide with moments into a metal, as r²SCAN did GaV₄S₈ in our tests, though most such metals had no gap in HSE06 either.", "r²SCAN can give a metal moments that are too large, or that the real one lacks, and can choose the wrong order."], "caution": "Some of these results are doubtful; see the notes after them.", "structure": {"cell": {"a": 5.821, "b": 5.845, "c": 6.478, "alpha": 64.73, "beta": 64.58, "gamma": 60.82}, "sites": [["Ni", "1a", 0, 0, 0], ["V", "1h", 0.5, 0.5, 0.5], ["V", "2i", 0.1948, 0.1797, 0.4768], ["S", "2i", 0.0877, 0.7658, 0.7348], ["S", "2i", 0.2451, 0.5914, 0.2488], ["S", "2i", 0.4109, 0.0905, 0.7535]], "relaxed_in": "r²SCAN", "starting_structure": "a calculated one from the Materials Project"}, "values": {"sites": {"Ni": {"Vzz_1e21_V_per_m2": 1.5, "asymmetry": 0.36, "isotope": "61Ni", "quadrupole_coupling_size_MHz": 5.89, "highest_NQR_line_MHz": 3.01}, "V1": {"Vzz_1e21_V_per_m2": -3.37, "asymmetry": 0.2, "Vzz_axis": "at 76° to its shortest bond (to S)", "isotope": "51V", "quadrupole_coupling_size_MHz": 4.24, "highest_NQR_line_MHz": 0.906}, "V2": {"Vzz_1e21_V_per_m2": -2.23, "asymmetry": 0.4, "Vzz_axis": "at 40° to its shortest bond (to S)", "isotope": "51V", "quadrupole_coupling_size_MHz": 2.81, "highest_NQR_line_MHz": 0.591}, "S1": {"Vzz_1e21_V_per_m2": 3.59, "asymmetry": 0.21, "isotope": "33S", "quadrupole_coupling_size_MHz": 6.03, "highest_NQR_line_MHz": 3.04}, "S2": {"Vzz_1e21_V_per_m2": 2.97, "asymmetry": 0.66, "isotope": "33S", "quadrupole_coupling_size_MHz": 4.98, "highest_NQR_line_MHz": 2.66}, "S3": {"Vzz_1e21_V_per_m2": 3.47, "asymmetry": 0.44, "isotope": "33S", "quadrupole_coupling_size_MHz": 5.83, "highest_NQR_line_MHz": 3.01}}}, "ground_state": {"method": "r²SCAN", "program": "our DFT code", "energy_above_hull_meV_per_atom": 37, "magnetic_order": "ferrimagnetic"}, "notes_on_the_results": {"notes": ["By Löwdin's projections, V1's d orbitals hold 3.72 electrons, and dxy + dx²−y² − (dxz + dyz)/2 − dz² is −0.20, with z along the axis of Vzz; V2's d orbitals hold 3.70 electrons, and dxy + dx²−y² − (dxz + dyz)/2 − dz² is −0.16, with z along the axis of Vzz. These counts move charge from anions to cations, so they compare only between sites with like neighbours, and to about 0.03 electron. A positive imbalance makes Vzz more positive, but uneven p orbitals, which aren't counted, often outweigh it.", "At Ni, S1, S2 and S3, a coarser mesh of k-points may change the gradient by up to a quarter, or by 0.04 × 10²¹ V/m² where it is small.", "The remaining notes are on the crystal's structure and ground state.", "The crystal's relaxation began in space group R-3 with 10 atoms in the primitive cell, and didn't keep that symmetry.", "Against the structure on which the magnetic orders were first compared, the lowest one's relaxation strains the crystal by up to 2.3% and shifts atoms by up to 0.14 Å."]}, "run_times": {"this_property": ["Our DFT code, r²SCAN single point with electric field gradients, 2 runs (20 atoms, spin-polarised): 2.3 min (280 k-points) and 3.6 min (560 k-points) on 16 vCPUs (AMD EPYC).", "Our DFT code, r²SCAN single point (20 atoms, 324 k-points, spin-polarised): 2.6 min on 16 vCPUs (AMD EPYC).", "Together these used 2.3 vCPU-hours."]}}